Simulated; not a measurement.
{"material": "amorphous SiO₂/largely crystalline HfO₂ with an oxide layer of 50% Bi and 50% Sc, at 3.6×10¹⁴ cations/cm²", "family": "thinner and thicker dipole layers between amorphous silica and largely crystalline hafnia", "design": {"dopant": "Sc", "codopant": "Bi", "share": 50, "cations": 4}, "added_cations_1e14_per_cm2": {"Bi": 1.81, "Sc": 1.81}, "method": "Learned potentials made this structure. NEP89 quenched the two films, and PET-MAD relaxed them, and then, with every mass set to 25 u, melted the middle of the stack at 5000 K, held it at 3200 K for 4.5 ps, cooled it to 1400 K in 9 ps and then to 100 K, and relaxed it. r²SCAN at 500 eV (PAW, Γ point, dipole correction) then relaxed it for up to 12 steps, towards 0.12 eV/Å. Atoms tagged 0 stayed where the potentials put them, and those tagged 2 moved as one body. The undoped stacks' and crystalline oxides' values were calculated beforehand in the DFT code, with the same PAW files. A threshold shift is the vacuum step of a blank, which is the same stack with a layer of HfO₂, less this stack's. The blank's layer has as many cations as this one. What HSE06 adds to the blank is taken from a blank with eight. No cell was tested for whether bonds still join the silica to the hafnia.", "check_against_measurements": "At this dose the method failed its check. With La, Al and Y, mean shifts from the blank were 0.165 V off, where predicting no shift gives 0.166, though the three came out in the measured order. From the stack with no layer, which wasn't the check's zero, they were 0.05 V off. The measured values were interpolated or scaled from other doses, and the other elements and quantities are unchecked at this one. No measured shift was compared for Bi. Measured with Sc alone, in other stacks: −0.05 V for a whole film of its oxide, with fixed charge taken out (Adachi et al., ECS Transactions 11(4), 157, 2007).", "limits": "There is no silicon channel, gate metal or fixed charge, and the layer was put at the interface by hand. The potentials have no explicit long-range electrostatics. PET-MAD's energies favour large dipoles more than r²SCAN's do, so it probably exaggerates differences between layers. The slab's free faces can set its gap. The melt's height is fixed by an assumed volume for each oxide, which the added thickness mostly repeats.", "note": "This is one small glass. Its step scatters from glass to glass by 0.6 to 1.2 V, depending on the layer, so only the mean of many is a prediction. A state's shares are as the DFT code divides it among the atoms, and another division would give other shares.", "zero_of_the_shifts": "The blank only adds HfO₂ to HfO₂, which should shift nothing, yet its vacuum step lies 0.21 ± 0.05 V from that of the stack with no layer, for an unknown cause. So the zero of these shifts is unsure by about that much, and those from the blank were mostly more negative than the measured ones.", "threshold_shift_of_all_cells_V": {"mean": -0.332, "standard_error": 0.062, "cells": 126, "mean_from_the_stack_with_no_layer": -0.119}, "r2SCAN": {"vacuum_step_hafnia_less_silica_eV": -1.276, "slab_gap_eV": 3.356, "highest_filled_state_shares": {"Si": 0.03, "O": 0.78, "Hf": 0.04, "Bi": 0.15, "Sc": 0.0}, "lowest_empty_state_shares": {"Si": 0.01, "O": 0.43, "Hf": 0.19, "Bi": 0.34, "Sc": 0.04}, "threshold_shift_V": -0.544, "largest_force_left_eV_per_angstrom": 0.092, "dopants": {"Bi": {"effective_coordination_number": 3.17, "oxygen_bond_angstrom": 2.137, "share_of_its_oxygens_on_Si": 0.29, "share_of_its_oxygens_on_Hf": 0.71}, "Sc": {"effective_coordination_number": 5.58, "oxygen_bond_angstrom": 2.086, "share_of_its_oxygens_on_Si": 0.08, "share_of_its_oxygens_on_Hf": 1.0}}, "Si_O_Si_bridges": 45, "oxygens_on_one_Si": 6, "O_O_bonds": 0}, "structure_from_the_learned_potentials": {"cell_angstrom": [10.5, 10.5, 28.0], "elements": "Si Si Si O O O O O Si O O O O O O O O O Si O Si O O O Si O O O O O Si O Si O O Si Si O Si Si Si O O O Si O O O Si O O Si O Si Si O O O O O O O O Si O O O Si Si O Si Si Hf O O Hf Hf O Hf O O O O O O Hf O Hf O Hf Hf O O Hf Hf O O O O Hf O O Hf O O O O Hf Hf Hf O Hf O O O O O Hf O O O O O Hf O Hf Hf O Hf O O O Hf O Hf O O O O O Hf O O O O Bi O Sc O Sc O Bi O O", "tags": "1010001100100101101101001010101101011000111101100110110100011001010110001221222122211212222212121222111211211122111121211121212211112222212111211111111111", "positions_angstrom": [[4.91, 8.041, 11.365], [5.356, 6.507, 5.903], [5.486, 1.693, 9.24], [4.18, 5.397, 5.742], [1.628, 4.806, 5.671], [1.114, 8.47, 7.837], [4.56, 2.516, 10.296], [4.427, 4.017, 12.483], [8.049, 5.33, 6.115], [6.78, 2.412, 8.568], [8.07, 6.512, 17.04], [6.089, 2.103, 6.051], [2.906, 4.525, 7.967], [2.813, 2.028, 12.314], [0.042, 10.028, 6.039], [8.741, 2.788, 12.621], [5.16, 6.656, 12.172], [6.75, 5.894, 5.31], [2.964, 5.588, 9.189], [5.656, 9.304, 12.089], [1.043, 8.726, 6.245], [5.48, 7.993, 9.841], [2.514, 9.02, 5.686], [9.442, 9.755, 8.371], [0.399, 1.844, 9.507], [4.476, 9.098, 7.589], [3.29, 8.091, 11.202], [7.927, 3.803, 6.624], [9.789, 9.14, 18.699], [8.487, 1.21, 6.82], [0.297, 4.773, 10.404], [1.582, 0.952, 10.182], [0.017, 8.71, 8.995], [10.482, 5.117, 11.91], [3.513, 2.834, 6.03], [1.727, 0.961, 11.772], [9.15, 1.467, 11.89], [0.571, 7.324, 5.585], [4.574, 1.642, 6.403], [4.758, 7.742, 8.423], [4.338, 2.492, 11.904], [9.509, 1.504, 10.296], [6.077, 0.445, 10.101], [5.48, 1.449, 12.465], [0.358, 5.767, 6.024], [0.842, 3.32, 9.933], [0.797, 8.887, 10.432], [5.62, 6.753, 7.486], [9.351, 6.058, 8.55], [1.558, 5.73, 9.985], [9.346, 4.908, 9.654], [4.083, 9.208, 6.009], [4.177, 5.228, 10.186], [1.278, 8.275, 14.559], [9.804, 0.37, 7.243], [9.584, 7.439, 9.318], [4.896, 7.964, 5.284], [0.142, 5.61, 7.645], [4.504, 1.344, 8.007], [7.933, 0.351, 12.048], [0.003, 7.372, 15.072], [0.369, 1.413, 7.947], [4.37, 0.25, 5.585], [5.185, 5.16, 11.458], [9.456, 5.36, 5.288], [1.203, 7.765, 12.911], [3.315, 7.041, 8.59], [1.842, 8.612, 11.646], [6.325, 0.244, 11.696], [8.207, 6.273, 7.436], [3.06, 4.377, 6.343], [7.349, 2.369, 7.032], [6.445, 7.794, 17.406], [9.95, 5.197, 22.66], [6.453, 8.004, 22.715], [8.123, 10.351, 18.559], [1.204, 9.155, 22.284], [9.952, 10.447, 22.661], [8.201, 3.904, 22.289], [6.491, 3.004, 15.432], [1.202, 7.685, 20.894], [1.2, 5.161, 20.702], [2.951, 5.197, 22.655], [8.764, 5.13, 14.395], [8.153, 1.479, 17.286], [2.952, 1.321, 21.185], [1.329, 4.535, 14.283], [8.204, 9.154, 22.288], [6.449, 2.754, 22.716], [6.451, 1.318, 21.191], [1.201, 3.905, 22.283], [8.199, 2.434, 20.902], [2.001, 5.674, 16.759], [2.953, 6.571, 21.185], [8.211, 5.265, 18.565], [4.71, 10.41, 20.703], [4.758, 8.83, 16.965], [2.953, 8.007, 22.711], [4.707, 5.161, 20.704], [4.702, 3.905, 22.286], [1.427, 3.214, 18.092], [2.974, 6.12, 19.018], [1.172, 9.96, 18.598], [8.202, 7.684, 20.899], [6.454, 9.087, 18.914], [1.148, 8.366, 17.263], [8.201, 5.158, 20.705], [1.07, 1.271, 14.828], [3.064, 7.599, 17.147], [10.434, 5.731, 13.755], [4.704, 7.685, 20.897], [9.95, 1.319, 21.188], [2.94, 0.961, 19.078], [2.709, 7.831, 15.135], [1.172, 0.789, 16.942], [6.439, 6.441, 19.07], [8.201, 10.409, 20.706], [6.233, 2.351, 17.188], [6.451, 5.195, 22.662], [10.003, 1.092, 19.068], [2.639, 2.407, 15.355], [4.26, 3.572, 17.478], [1.2, 10.41, 20.701], [10.072, 2.254, 17.392], [9.955, 8.007, 22.711], [4.686, 10.191, 18.594], [4.705, 9.155, 22.286], [1.2, 2.434, 20.894], [1.137, 5.109, 18.482], [4.707, 1.005, 17.054], [6.371, 1.101, 19.074], [10.021, 6.363, 18.975], [6.453, 6.568, 21.189], [4.702, 2.436, 20.896], [9.951, 6.57, 21.187], [6.452, 10.445, 22.664], [2.953, 10.448, 22.654], [4.845, 6.336, 17.01], [2.95, 2.757, 22.709], [3.0, 8.955, 18.763], [4.842, 5.11, 18.571], [6.648, 3.974, 18.388], [9.952, 2.756, 22.713], [10.05, 2.207, 15.394], [7.985, 9.074, 16.868], [7.249, 3.954, 13.566], [9.654, 4.144, 17.816], [9.661, 7.868, 17.081], [0.908, 9.824, 14.66], [2.946, 2.037, 17.383], [0.265, 1.207, 12.559], [3.138, 4.546, 15.208], [2.241, 10.049, 12.301], [6.657, 4.649, 11.313]]}, "structure_after_r2SCAN": {"cell_angstrom": [10.5, 10.5, 28.0], "elements": "Si Si Si O O O O O Si O O O O O O O O O Si O Si O O O Si O O O O O Si O Si O O Si Si O Si Si Si O O O Si O O O Si O O Si O Si Si O O O O O O O O Si O O O Si Si O Si Si Hf O O Hf Hf O Hf O O O O O O Hf O Hf O Hf Hf O O Hf Hf O O O O Hf O O Hf O O O O Hf Hf Hf O Hf O O O O O Hf O O O O O Hf O Hf Hf O Hf O O O Hf O Hf O O O O O Hf O O O O Bi O Sc O Sc O Bi O O", "tags": "1010001100100101101101001010101101011000111101100110110100011001010110001221222122211212222212121222111211211122111121211121212211112222212111211111111111", "positions_angstrom": [[4.963, 7.957, 11.364], [5.356, 6.507, 5.903], [5.489, 1.679, 9.244], [4.18, 5.397, 5.742], [1.628, 4.806, 5.671], [1.114, 8.47, 7.837], [4.524, 2.456, 10.304], [4.408, 3.96, 12.478], [8.049, 5.33, 6.115], [6.78, 2.412, 8.568], [8.246, 6.441, 17.08], [6.089, 2.103, 6.051], [2.906, 4.525, 7.967], [2.798, 1.956, 12.344], [0.042, 10.028, 6.039], [8.788, 2.701, 12.699], [5.282, 6.564, 12.13], [6.75, 5.894, 5.31], [2.968, 5.583, 9.19], [5.683, 9.24, 12.081], [1.043, 8.726, 6.245], [5.501, 7.967, 9.829], [2.514, 9.02, 5.686], [9.442, 9.755, 8.371], [0.399, 1.827, 9.514], [4.476, 9.098, 7.589], [3.336, 7.959, 11.235], [7.927, 3.803, 6.624], [9.972, 9.068, 18.736], [8.487, 1.21, 6.82], [0.306, 4.76, 10.402], [1.583, 0.928, 10.171], [0.017, 8.71, 8.995], [10.54, 5.067, 11.924], [3.513, 2.834, 6.03], [1.73, 0.88, 11.76], [9.172, 1.398, 11.915], [0.571, 7.324, 5.585], [4.574, 1.642, 6.403], [4.758, 7.742, 8.423], [4.322, 2.428, 11.911], [9.518, 1.476, 10.317], [6.079, 0.423, 10.097], [5.465, 1.384, 12.469], [0.358, 5.767, 6.024], [0.832, 3.308, 9.918], [0.829, 8.819, 10.431], [5.62, 6.753, 7.486], [9.351, 6.058, 8.55], [1.557, 5.724, 9.975], [9.349, 4.925, 9.671], [4.083, 9.208, 6.009], [4.174, 5.199, 10.186], [1.412, 8.183, 14.575], [9.804, 0.37, 7.243], [9.57, 7.448, 9.306], [4.896, 7.964, 5.284], [0.142, 5.61, 7.645], [4.504, 1.344, 8.007], [7.931, 0.301, 12.042], [0.104, 7.331, 15.102], [0.369, 1.413, 7.947], [4.37, 0.25, 5.585], [5.211, 5.058, 11.429], [9.456, 5.36, 5.288], [1.268, 7.697, 12.923], [3.315, 7.041, 8.59], [1.891, 8.526, 11.632], [6.327, 0.194, 11.69], [8.207, 6.273, 7.436], [3.06, 4.377, 6.343], [7.349, 2.369, 7.032], [6.61, 7.724, 17.429], [10.123, 5.105, 22.697], [6.626, 7.912, 22.752], [8.296, 10.267, 18.594], [1.376, 9.063, 22.321], [10.125, 10.355, 22.698], [8.374, 3.812, 22.326], [6.724, 2.877, 15.466], [1.375, 7.593, 20.93], [1.373, 5.068, 20.739], [3.124, 5.105, 22.692], [8.748, 5.136, 14.318], [8.332, 1.404, 17.348], [3.125, 1.229, 21.222], [1.323, 4.517, 14.357], [8.377, 9.062, 22.325], [6.622, 2.662, 22.753], [6.624, 1.226, 21.228], [1.374, 3.813, 22.32], [8.372, 2.341, 20.939], [2.127, 5.597, 16.818], [3.126, 6.479, 21.222], [8.378, 5.201, 18.601], [4.883, 10.318, 20.74], [4.909, 8.751, 16.993], [3.126, 7.915, 22.748], [4.88, 5.069, 20.741], [4.875, 3.812, 22.323], [1.6, 3.124, 18.138], [3.143, 6.042, 19.05], [1.357, 9.903, 18.629], [8.375, 7.592, 20.936], [6.618, 9.003, 18.941], [1.328, 8.333, 17.269], [8.374, 5.066, 20.742], [1.252, 1.203, 14.871], [3.221, 7.52, 17.188], [10.456, 5.713, 13.755], [4.877, 7.593, 20.934], [10.122, 1.226, 21.225], [3.104, 0.881, 19.099], [2.824, 7.654, 15.144], [1.366, 0.725, 16.946], [6.607, 6.369, 19.102], [8.374, 10.316, 20.743], [6.409, 2.272, 17.23], [6.624, 5.103, 22.699], [10.197, 1.012, 19.099], [2.776, 2.416, 15.375], [4.445, 3.496, 17.513], [1.373, 10.318, 20.738], [10.247, 2.178, 17.425], [10.128, 7.914, 22.748], [4.849, 10.111, 18.623], [4.878, 9.063, 22.323], [1.372, 2.342, 20.931], [1.293, 5.006, 18.546], [4.882, 0.924, 17.083], [6.535, 1.019, 19.111], [10.192, 6.291, 19.014], [6.626, 6.476, 21.226], [4.875, 2.343, 20.933], [10.124, 6.478, 21.224], [6.625, 10.353, 22.701], [3.126, 10.355, 22.691], [5.008, 6.253, 17.04], [3.123, 2.665, 22.746], [3.167, 8.868, 18.803], [5.016, 5.034, 18.597], [6.828, 3.908, 18.404], [10.125, 2.664, 22.75], [10.223, 2.122, 15.429], [8.157, 9.008, 16.914], [7.268, 3.861, 13.576], [9.822, 4.049, 17.897], [9.839, 7.798, 17.136], [1.143, 9.75, 14.662], [3.132, 1.979, 17.397], [0.272, 1.074, 12.552], [3.173, 4.556, 15.188], [2.314, 9.976, 12.229], [6.64, 4.451, 11.252]]}, "run_times": ["melt and quench of 2 cells with the learned potential PET-MAD, 64 runs (154 atoms): 2,175 to 4,203 s each on 4 vCPUs (AMD EPYC, Intel Xeon).", "r²SCAN relaxation, 128 runs (154 atoms): 75 to 1,168 s each on 16 vCPUs (AMD EPYC, Intel Xeon).", "HSE06 single point, 4 runs (154 atoms): 345 to 671 s each on 16 vCPUs (AMD EPYC, Intel Xeon)."]}